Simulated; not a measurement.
{"series": "CH2CCHC* → CHCCHC* + H*, on the clean faces of conductors", "what_changes": "the face", "about": "These values are gathered from the members' own records, and the series may have further members that aren't given here. A pair of members is compared in the methods that have both. The methods disagree on it if two put it in opposite orders, each by more than any stated margin, and it's otherwise too close to tell if one is within that margin. Signs are counted likewise. A percentage is null where the mean size is within the margin. Agreement between methods doesn't show that they're right.", "quantities": [{"quantity": "the reaction's energy, in eV", "methods_and_checks": ["Plane-wave PAW DFT. rev-vdW-DF2 made the structures and vibrations, from starts that learned potentials proposed, and r²SCAN+rVV10, optB88-vdW and RPBE are single points on those structures. optB88-vdW is close kin to rev-vdW-DF2, so their agreement shows little, and RPBE has no dispersion, so it binds large fragments too weakly. A star marks what is adsorbed. Each fragment is alone in its cell on a clean face, where a film that grows is crowded and rough. Energies are electronic, with no zero-point energy unless they say so. Against 9 binding energies of H, O and small molecules on Ru, Rh and Ir, derived from measurements, the mean absolute error was 0.33 eV (29% of the mean size) in rev-vdW-DF2, 0.49 (43%) in r²SCAN+rVV10, 0.33 (29%) in optB88-vdW and 0.29 (25%) in RPBE. In rev-vdW-DF2, all of them were too strong. RPBE's error is mostly that of NH₃ and two alkanes, which it binds too weakly or not at all. In rev-vdW-DF2, 7 differences between them of over 0.2 eV (0.61 on average) were 25% off, and 100% had the right sign. So rev-vdW-DF2 missed our pass mark (0.2 eV and 25%, with differences under 50% off and 85% right in sign). Trends between faces are barely tested. No measured case had a halogen, a precursor or a large ligand, or was on Mo or a compound."], "members": [{"member": "Co(0001)", "rev-vdW-DF2": -0.46, "r²SCAN+rVV10": -0.63, "optB88-vdW": -0.33, "RPBE": -0.32}, {"member": "HfSi(210)", "rev-vdW-DF2": 0.62, "r²SCAN+rVV10": 0.69, "optB88-vdW": 0.68, "RPBE": 0.74}, {"member": "Ir(100)", "rev-vdW-DF2": -0.61, "r²SCAN+rVV10": -0.7, "optB88-vdW": -0.53, "RPBE": -0.55}, {"member": "Ir(111)", "rev-vdW-DF2": 0.19, "r²SCAN+rVV10": 0.11, "optB88-vdW": 0.27, "RPBE": 0.25}, {"member": "IrAl(110)", "rev-vdW-DF2": -0.22, "r²SCAN+rVV10": -0.37, "optB88-vdW": -0.1, "RPBE": -0.18}, {"member": "Ni(111)", "rev-vdW-DF2": -0.27, "r²SCAN+rVV10": -0.3, "optB88-vdW": -0.14, "RPBE": -0.12}, {"member": "NiSi(010)", "note": "CHCCHC* moves an atom of the slab by 1.18 Å, so it doesn't simply lie on the face as that was cut.", "rev-vdW-DF2": 0.66, "r²SCAN+rVV10": 0.55, "optB88-vdW": 0.68, "RPBE": 0.66}, {"member": "Rh(100)", "rev-vdW-DF2": -0.41, "r²SCAN+rVV10": -0.46, "optB88-vdW": -0.37, "RPBE": -0.36}, {"member": "Rh(111)", "rev-vdW-DF2": 0.01, "r²SCAN+rVV10": -0.07, "optB88-vdW": 0.12, "RPBE": 0.11}, {"member": "Ru(0001)", "rev-vdW-DF2": -0.27, "r²SCAN+rVV10": -0.35, "optB88-vdW": -0.16, "RPBE": -0.19}, {"member": "Ru(10-11)", "rev-vdW-DF2": -0.37, "r²SCAN+rVV10": -0.47, "optB88-vdW": -0.27, "RPBE": -0.26}, {"member": "Ru(10-15)", "rev-vdW-DF2": 0.0, "r²SCAN+rVV10": -0.05, "optB88-vdW": 0.08, "RPBE": 0.15}, {"member": "RuAl(110)", "rev-vdW-DF2": -0.34, "r²SCAN+rVV10": -0.48, "optB88-vdW": -0.25, "RPBE": -0.22}, {"member": "θ-CuAl₂(001)", "note": "CH2CCHC* moves an atom of the slab by 0.8 Å, so it doesn't simply lie on the face as that was cut. CHCCHC* moves distant atoms of the slab by up to 0.55 Å, so its energy may include a change of the face itself.", "rev-vdW-DF2": 0.85, "r²SCAN+rVV10": 1.08, "optB88-vdW": 0.76, "RPBE": 0.86}, {"member": "θ-CuAl₂(101)", "rev-vdW-DF2": 0.65, "r²SCAN+rVV10": 0.6, "optB88-vdW": 0.66, "RPBE": 0.78}], "agreement": {"margin": 0.05, "all methods but RPBE": {"on_each_member's_sign": {"agree": 13, "disagree": 1, "too_close_to_tell": 1}, "on_each_pair's_order": {"agree": 94, "disagree": 0, "too_close_to_tell": 11}}, "all methods": {"on_each_member's_sign": {"agree": 13, "disagree": 1, "too_close_to_tell": 1}, "on_each_pair's_order": {"agree": 92, "disagree": 0, "too_close_to_tell": 13}}, "r²SCAN+rVV10 against rev-vdW-DF2": {"on_each_member's_sign": {"agree": 13, "disagree": 0, "too_close_to_tell": 2}, "on_each_pair's_order": {"agree": 94, "disagree": 0, "too_close_to_tell": 11}, "mean_difference": -0.0587, "mean_absolute_difference_as_percent_of_the_mean_size": 25.0, "mean_absolute_difference_in_changes_between_members_as_percent_of_their_mean_size": 18.0}, "optB88-vdW against rev-vdW-DF2": {"on_each_member's_sign": {"agree": 13, "disagree": 0, "too_close_to_tell": 2}, "on_each_pair's_order": {"agree": 95, "disagree": 0, "too_close_to_tell": 10}, "mean_difference": 0.0713, "mean_absolute_difference_as_percent_of_the_mean_size": 21.1, "mean_absolute_difference_in_changes_between_members_as_percent_of_their_mean_size": 11.3}, "RPBE against rev-vdW-DF2": {"on_each_member's_sign": {"agree": 13, "disagree": 0, "too_close_to_tell": 2}, "on_each_pair's_order": {"agree": 93, "disagree": 0, "too_close_to_tell": 12}, "mean_difference": 0.088, "mean_absolute_difference_as_percent_of_the_mean_size": 22.3, "mean_absolute_difference_in_changes_between_members_as_percent_of_their_mean_size": 10.6}}}, {"quantity": "the barrier, as the rise from the reactants to the highest of them, the top and the products, in eV", "methods_and_checks": ["Plane-wave PAW DFT. rev-vdW-DF2 made the structures and vibrations, from starts that learned potentials proposed, and r²SCAN+rVV10, optB88-vdW and RPBE are single points on those structures. optB88-vdW is close kin to rev-vdW-DF2, so their agreement shows little, and RPBE has no dispersion, so it binds large fragments too weakly. A star marks what is adsorbed. Each fragment is alone in its cell on a clean face, where a film that grows is crowded and rough. Energies are electronic, with no zero-point energy unless they say so. Against 15 barriers of small molecules on Ru, Rh, Ir and NiAl, derived from measurements (three are those of functionals that match molecular beams, one of them RPBE), the mean absolute error was 0.41 eV (46% of the mean size) in rev-vdW-DF2, 0.50 (55%) in r²SCAN+rVV10, 0.35 (39%) in optB88-vdW and 0.16 (18%) in RPBE. On average rev-vdW-DF2 put the 7 from the gas 0.56 eV (77%) too low, the 5 splittings on the surface 0.29 eV (31%) too low and the 3 recombinations 0.28 eV (22%) too high. In rev-vdW-DF2, 29 differences between them of over 0.2 eV (0.87 on average) were 58% off, and 86% had the right sign. So rev-vdW-DF2 missed our pass mark (0.2 eV and 25%, with differences under 50% off and 85% right in sign). RPBE met it. Trends between faces are barely tested. No measured case had a halogen, a precursor or a large ligand, or was on Mo or a silicide."], "members": [{"member": "Co(0001)", "rev-vdW-DF2": 0.4, "r²SCAN+rVV10": 0.31, "optB88-vdW": 0.55, "RPBE": 0.55}, {"member": "HfSi(210)", "rev-vdW-DF2": 1.36, "r²SCAN+rVV10": 1.47, "optB88-vdW": 1.42, "RPBE": 1.49}, {"member": "Ir(100)", "rev-vdW-DF2": 0.09, "r²SCAN+rVV10": 0.05, "optB88-vdW": 0.17, "RPBE": 0.14}, {"member": "Ir(111)", "rev-vdW-DF2": 0.99, "r²SCAN+rVV10": 0.96, "optB88-vdW": 1.1, "RPBE": 1.05}, {"member": "IrAl(110)", "rev-vdW-DF2": 0.73, "r²SCAN+rVV10": 0.66, "optB88-vdW": 0.89, "RPBE": 0.68}, {"member": "Ni(111)", "rev-vdW-DF2": 0.58, "r²SCAN+rVV10": 0.53, "optB88-vdW": 0.73, "RPBE": 0.71}, {"member": "NiSi(010)", "note": "CHCCHC* moves an atom of the slab by 1.18 Å, so it doesn't simply lie on the face as that was cut. The top moves an atom of the slab by 1.11 Å, so it doesn't simply lie on the face as that was cut.", "rev-vdW-DF2": 1.2, "r²SCAN+rVV10": 1.24, "optB88-vdW": 1.23, "RPBE": 1.29}, {"member": "Rh(100)", "rev-vdW-DF2": 0.24, "r²SCAN+rVV10": 0.24, "optB88-vdW": 0.29, "RPBE": 0.28}, {"member": "Rh(111)", "rev-vdW-DF2": 0.73, "r²SCAN+rVV10": 0.7, "optB88-vdW": 0.85, "RPBE": 0.83}, {"member": "Ru(0001)", "rev-vdW-DF2": 0.44, "r²SCAN+rVV10": 0.4, "optB88-vdW": 0.54, "RPBE": 0.51}, {"member": "Ru(10-11)", "rev-vdW-DF2": 0.31, "r²SCAN+rVV10": 0.3, "optB88-vdW": 0.43, "RPBE": 0.44}, {"member": "Ru(10-15)", "rev-vdW-DF2": 0.84, "r²SCAN+rVV10": 0.85, "optB88-vdW": 0.93, "RPBE": 0.99}, {"member": "RuAl(110)", "rev-vdW-DF2": 0.4, "r²SCAN+rVV10": 0.4, "optB88-vdW": 0.45, "RPBE": 0.52}, {"member": "θ-CuAl₂(001)", "note": "CH2CCHC* moves an atom of the slab by 0.8 Å, so it doesn't simply lie on the face as that was cut. CHCCHC* moves distant atoms of the slab by up to 0.55 Å, so its energy may include a change of the face itself. The top moves an atom of the slab by 0.8 Å, so it doesn't simply lie on the face as that was cut.", "rev-vdW-DF2": 1.35, "r²SCAN+rVV10": 1.64, "optB88-vdW": 1.28, "RPBE": 1.27}, {"member": "θ-CuAl₂(101)", "note": "The top moves an atom of the slab by 0.83 Å, so it doesn't simply lie on the face as that was cut.", "rev-vdW-DF2": 1.52, "r²SCAN+rVV10": 1.56, "optB88-vdW": 1.57, "RPBE": 1.68}], "agreement": {"margin": 0.05, "all methods but RPBE": {"on_each_member's_sign": {"agree": 14, "disagree": 0, "too_close_to_tell": 1}, "on_each_pair's_order": {"agree": 95, "disagree": 3, "too_close_to_tell": 7}}, "all methods": {"on_each_member's_sign": {"agree": 14, "disagree": 0, "too_close_to_tell": 1}, "on_each_pair's_order": {"agree": 94, "disagree": 3, "too_close_to_tell": 8}}, "r²SCAN+rVV10 against rev-vdW-DF2": {"on_each_member's_sign": {"agree": 14, "disagree": 0, "too_close_to_tell": 1}, "on_each_pair's_order": {"agree": 98, "disagree": 1, "too_close_to_tell": 6}, "mean_difference": 0.00867, "mean_absolute_difference_as_percent_of_the_mean_size": 7.6, "mean_absolute_difference_in_changes_between_members_as_percent_of_their_mean_size": 17.1}, "optB88-vdW against rev-vdW-DF2": {"on_each_member's_sign": {"agree": 15, "disagree": 0}, "on_each_pair's_order": {"agree": 97, "disagree": 0, "too_close_to_tell": 8}, "mean_difference": 0.0833, "mean_absolute_difference_as_percent_of_the_mean_size": 12.4, "mean_absolute_difference_in_changes_between_members_as_percent_of_their_mean_size": 12.4}, "RPBE against rev-vdW-DF2": {"on_each_member's_sign": {"agree": 15, "disagree": 0}, "on_each_pair's_order": {"agree": 98, "disagree": 0, "too_close_to_tell": 7}, "mean_difference": 0.0833, "mean_absolute_difference_as_percent_of_the_mean_size": 13.5, "mean_absolute_difference_in_changes_between_members_as_percent_of_their_mean_size": 14.8}}}]}